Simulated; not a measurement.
{"formula": "CaScO(BO3)", "space_group": "Pnma", "property": "lattice thermal conductivity", "of": {"temperature_K": 600}, "method": {"name": "the phonons' Boltzmann equation with three-phonon, four-phonon and isotope scattering, and wave-like tunnelling between branches, on forces from r²SCAN", "program": "The DFT code, phono3py 4.13 and FourPhonon 1.3, with our own scripts for the force constants", "known_error": "In our tests near 300 K, some in PBEsol, crystals that were too anharmonic for this method or had imaginary modes came out at 0.3 to 4 times the measured value."}, "notes": ["An element's sites are numbered in the order in which the structure lists them.", "Wavevectors q are in the reciprocal axes of the conventional cell.", "The remaining notes are on the crystal's structure and ground state.", "The gap in r²SCAN is typically 20 to 30% too narrow, by our tests."], "caution": "Some of these results are doubtful; see the notes after them.", "values": {"conductivity_W_per_m_K": null}, "structure": {"cell": {"a": 10.273, "b": 3.349, "c": 9.386}, "sites": [["Ca", "4c", 0.089, 0.25, 0.1563], ["Sc", "4c", 0.1085, 0.25, 0.5733], ["B", "4c", 0.1967, 0.25, 0.8649], ["O", "4c", 0.0028, 0.25, 0.3839], ["O", "4c", 0.0636, 0.25, 0.8751], ["O", "4c", 0.2577, 0.25, 0.7339], ["O", "4c", 0.2682, 0.25, 0.9897]], "relaxed_in": "r²SCAN", "starting_structure": "a measured one from the Crystallography Open Database"}, "ground_state": {"method": "r²SCAN", "program": "dft", "energy_above_hull_meV_per_atom": 0, "magnetic_order": "none"}, "notes_on_the_results": {"notes": ["The conductivity isn't settled, since at 600 K the calculated widths of its phonons are on average 9.9% of their frequencies, and we trust this perturbation theory only up to 8%. The fitted force constants give no imaginary phonon.", "The solution itself came to 1.93 W/(m K), as a mean over directions. That and the figures below may be far off, and count as no values. In our tests, crystals that were too anharmonic mostly came out at 0.4 to 0.9 times their measured conductivities, but CuI at 4 times. The force constants were fitted to the forces in 50 randomly displaced supercells, with Born charges found by perturbation theory with r²SCAN.", "By direction, the solution came to 1.75 W/(m K) along a, 2.17 along b and 1.86 along c.", "The heat capacity is 3.14 MJ/(m³ K). In displacements as large as classical thermal motion's, the cubic forces are 19% of the harmonic ones. The strongest bonds set that figure, which says little of a loosely held atom. Over all the modes, most of which carry little heat, the phonons' widths are on average 9.9% of their frequencies. Four-phonon collisions make 24% of the scattering of those that carry the heat.", "Half of the heat is carried by phonons below 113 cm⁻¹, and nine tenths below 401, in a spectrum that reaches 1364 and whose widest gap runs from 955 to 1229. Half is carried by free paths of over 2.2 nm, in modes that hold 1.3% of the heat capacity. Half is carried by phonons that are faster than 3.2 km/s, and half by those that live longer than 0.60 ps. These medians follow whichever modes still carry the heat, so more scattering can raise them.", "By frequency, in steps of 100 cm⁻¹ from zero, the shares of the heat are 46, 27, 12, 6, 3, 2 and 0%, with 5% above 700. By branch, counted from the lowest at each wavevector, the first 6 carry 19, 17, 10, 2, 4 and 4%, and the other 78 together 45%.", "These are the 8 modes with the largest shares of the heat on this mesh of 195 wavevectors, each with its number of equivalent wavevectors, its frequency, speed and lifetime, and their joint share: branch 1 at q = (0, 0, 1/5), ×2, 24 cm⁻¹, 3.2 km/s, 30 ps, 5.5%; branch 2 at q = (0, 0, 1/5), ×2, 37 cm⁻¹, 5.2 km/s, 8.5 ps, 4.0%; branch 2 at q = (1/3, 0, 0), ×2, 56 cm⁻¹, 5.1 km/s, 4.0 ps, 3.2%; branch 2 at q = (1/3, 1/13, 0), ×4, 61 cm⁻¹, 4.7 km/s, 3.0 ps, 3.0%; branch 1 at q = (1/3, 0, 1/5), ×4, 41 cm⁻¹, 3.0 km/s, 6.5 ps, 2.7%; branch 3 at q = (0, 1/13, 0), ×2, 58 cm⁻¹, 7.4 km/s, 2.4 ps, 2.6%; branch 1 at q = (1/3, 0, 0), ×2, 34 cm⁻¹, 3.1 km/s, 8.2 ps, 2.5%; branch 2 at q = (0, 1/13, 0), ×2, 28 cm⁻¹, 3.7 km/s, 8.4 ps, 2.3%. The modes nearest Γ also stand for the longer waves that the mesh misses, so their shares, and those of the lowest frequencies, depend on the mesh. The four-phonon rates are sampled at random, so the lifetime and share of a mode that is scattered mostly that way can be far off.", "It would be 26% higher without four-phonon scattering, 4% higher with one isotope of each element, and the same by relaxation times. Tunnelling between modes gives 45% of it, or 0.86 W/(m K), which is left out of the shares of the heat above. Our own correction for the longest sound waves, which phono3py's mesh samples poorly, gives 7% of the conductivity. In grains of 100 nm, whose walls scatter every phonon, it is 1.81 W/(m K), or 94% as much. Of the heat in those grains, tunnelling aside, half is carried below 124 cm⁻¹ and nine tenths below 422, and the lowest three branches carry 40%. With the bulk crystal's tunnelling, the conductivity within such a grain is 1.66 W/(m K) along a, 2.09 along b and 1.69 along c. Tunnelling isn't calculated again for the mean values without four-phonon scattering, with one isotope of each element and in grains, but is held at 0.86 W/(m K).", "By the fitted force constants, the lowest optical mode at Γ is 86 cm⁻¹, moving the atoms mostly along b, with 55% of its kinetic energy on Sc and 36% on O (16% on O1 and 12% on O4); and the lowest mode of the waves that double the cell, at q = (1/2, 0, 0), is 51 cm⁻¹, moving the atoms mostly along b, with 40% of its kinetic energy on O (11% on O1 and 11% on O4), 34% on Sc and 22% on Ca.", "At 600 K its phonons are strongly damped. Heat then also shifts their frequencies, which is left out, and can change the value by a third or more.", "A separate calculation of its harmonic spectrum, by frozen waves, found no imaginary mode at its own wavevectors."]}, "run_times": {"this_property": ["Drawing of randomly displaced supercells: 2 s on 4 vCPUs (AMD EPYC).", "r²SCAN single point, 54 runs: from 12 s (112 atoms, 4 k-points) to 41 s (140 atoms, 2×2×2 k-mesh) on 16 vCPUs (AMD EPYC), summing to 15 min.", "r²SCAN DFPT permittivity and Born charges with their ground state (28 atoms, 32 k-points, further k-points of its own for the field's response): 13 s on 16 vCPUs (AMD EPYC).", "phono3py and FourPhonon, phonon Boltzmann transport with three-phonon scattering and randomly sampled four-phonon processes, after a fit of force constants to given forces (28 atoms, 195 three-phonon q-points): 7.4 min on 16 vCPUs (AMD EPYC).", "Together these used 6.1 vCPU-hours."]}}